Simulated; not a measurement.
{"formula": "AgNiSnS4", "space_group": "Imma", "property": "plasma frequency and Fermi velocity", "method": {"name": "r²SCAN", "program": "The DFT code and BoltzTraP2 26.3.1", "known_error": "In our tests on 28 metals, its plasma frequencies missed the measured ones by 13% in the median and were mostly too high, most of all in the magnets Fe and FeSn, at 1.7 and 2.6 times the measured."}, "notes": ["BoltzTraP2 interpolated the bands from 320 irreducible k-points. The sums over the Fermi surface are at 300 K, without spin–orbit coupling. The plasma frequency is Drude's, unscreened. All electrons are taken to have one mean free path λ, which isn't calculated. Correlations that make electrons heavier are left out.", "These are the figures of the magnetic order that is given, and can change much with that order.", "The remaining notes are on the crystal's structure and ground state.", "Without a U, r²SCAN can turn an insulating sulfide or selenide with moments into a metal, as r²SCAN did GaV₄S₈ in our tests, though most such metals had no gap in HSE06 either.", "r²SCAN can give a metal moments that are too large, or that the real one lacks, and can choose the wrong order."], "values": {"plasma_frequency_eV": 1.45, "rms_fermi_velocity_1e5_m_per_s": 2.46, "resistivity_times_mean_free_path_1e-16_ohm_m2": 63.4, "lowest_plasma_frequency_eV": 1.25, "highest_plasma_frequency_eV": 1.61, "resistivity_times_mean_free_path_along_best_axis_1e-16_ohm_m2": 56.2, "resistivity_times_mean_free_path_along_worst_axis_1e-16_ohm_m2": 79.6, "spin_polarisation_of_current_percent": 100}, "structure": {"cell": {"a": 7.213, "b": 7.527, "c": 10.208}, "sites": [["Ag", "4e", 0, 0.25, 0.6467], ["Ni", "4c", 0.25, 0.25, 0.25], ["Sn", "4a", 0, 0, 0], ["S", "8h", 0, 0.04, 0.246], ["S", "8i", 0.2435, 0.25, 0.0207]], "relaxed_in": "r²SCAN", "starting_structure": "a calculated one from the Alexandria database"}, "ground_state": {"method": "r²SCAN", "program": "dft", "energy_above_hull_meV_per_atom": 47, "magnetic_order": "ferromagnetic"}, "notes_on_the_results": {"notes": ["The plasma frequency is 1.61 eV along a, 1.46 along b and 1.25 along c, with a root mean square of 1.45.", "The resistivity times λ is 56.2 × 10⁻¹⁶ Ω m² along b, 58.9 along a and 79.6 along c, with a harmonic mean of 63.4.", "The mean plasma frequency is 1.45 eV for the majority spin and 0.00 eV for the minority spin, which add in squares. In these sums the two spins have 0.26 and 0.00 states per eV and atom. With one relaxation time, the current's spin polarisation is 100%, in favour of the majority spin."]}, "run_times": {"this_property": ["r²SCAN single point with band energies, 5 runs (14 atoms, 384 k-points, spin-polarised): from 32 s (bands at 54 k-points) to 59 s (bands at 320 k-points) on 16 vCPUs (AMD EPYC), summing to 4.0 min.", "BoltzTraP2, band interpolation and Boltzmann transport, 3 runs (14 atoms): from 5 s (11 bands, 54 irreducible k-points) to 6 s (12 bands, 320 irreducible k-points) on 4 vCPUs (AMD EPYC), summing to 16 s.", "Together these used 65 vCPU-minutes."]}}